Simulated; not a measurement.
{"formula": "ZnSnO3", "space_group": "R-3", "property": "refractive index and optical absorption", "method": {"name": "r²SCAN by independent particles, moved to HSE06's gap, without excitons, local fields, phonons or spin–orbit coupling", "program": "dft", "known_error": "In our tests on 54 crystals with direct gaps over 1.2 eV, it missed the refractive index measured below the gap by 3% on average, while Abbe numbers were about a quarter too high, and absorption near the edge was often only half the measured."}, "notes": ["The onsets share the error of HSE06's gap. In our tests on 31 oxides and halides of Zn, Cd, Ga, In, Ge, Sn or Sb, HSE06's gap was nearly always narrower than the measured one, by 0.55 eV on average.", "The remaining notes are on the crystal's structure and ground state.", "A real form can lie above another if it is made at high pressure or temperature. DFT can also misrank two forms, as r²SCAN puts rutile above anatase, and hcp Co above bcc.", "The gap of an oxide of Zn, Cd, In or tetravalent Sn in r²SCAN is often half the real one."], "caution": "The crystal's structure or ground state is in some doubt; see the notes after the results.", "values": {"refractive_index_at_long_wavelengths": 1.97, "electronic_permittivity": 3.87, "refractive_index_at_589_nm": 2.01, "refractive_index_at_589_nm_by_polarisation": {"across c": 2.02, "along c": 1.98}, "birefringence_at_long_wavelengths": 0.043, "birefringence_at_589_nm": 0.043, "abbe_number": 31, "onset_of_direct_absorption_at_1_per_μm_eV": 3.82, "onset_above_band_gap_eV": 0.47, "onset_of_direct_absorption_at_10_per_μm_eV": 4.55, "direct_absorption_at_589_nm_per_μm": 0, "efficiency_of_an_ideal_solar_cell_0.5_μm_thick_by_direct_absorption_percent": 0.4}, "structure": {"cell": {"a": 5.299, "c": 14.06}, "sites": [["Zn", "6c", 0, 0, 0.1352], ["Sn", "6c", 0, 0, 0.3503], ["O", "18f", 0.0074, 0.3061, 0.2519]], "relaxed_in": "r²SCAN", "starting_structure": "a calculated one from the Materials Project"}, "measured": ["The measured optical gap is 3.7 eV, at an unstated temperature, by optical absorption, taken here to be of the form with space group R-3 (quoted by Syrotyuk et al., Journal of Nano- and Electronic Physics, 2019).", "A measured optical gap includes the effect of vibrations, which usually narrow it, by as much as 1 eV in the widest gaps. The exciton's binding lowers it too, and only some calculations include that. It can lie above a calculated one where the gap is indirect or forbidden, or where it is read from a Tauc plot, which depends on the kind of transition that is assumed."], "ground_state": {"method": "r²SCAN", "program": "dft", "energy_above_hull_meV_per_atom": 55, "magnetic_order": "none"}, "notes_on_the_results": {"notes": ["Every transition is moved up by 1.16 eV, which makes the least direct gap 3.43 eV, as in HSE06. The band gap in HSE06 is 3.36 eV, and without phonons nothing is absorbed between the two.", "The transition across r²SCAN's least direct gap, at Γ, is forbidden or nearly so: its Kane energy 2|p|²/m is under 0.01 eV. The first transition at that point whose mean Kane energy is 1 eV or more lies 0.34 eV higher.", "Direct absorption that is under 1 per μm, but can still matter in a thick piece, begins at the least direct gap of 3.43 eV.", "The polarisations' onsets lie close together: their spread, from where one reaches 1 per μm to where all do, is 0.03 eV.", "Up to 10 eV, the mean ε₂, smoothed, has a peak of 2.9 at 7.6 eV.", "The remaining notes are on the crystal's structure and ground state.", "Another structure of this formula, one from the Materials Project in space group R3c, lies 23 meV per atom below the crystal."]}, "run_times": {"this_property": ["HSE06 single point with band energies (10 atoms, 98 k-points, bands at 1 k-point): 17 s on 16 vCPUs (AMD EPYC).", "r²SCAN single point with independent-particle optics, 2 runs (10 atoms, 162 k-points): 12 s (1 k-point for the optics, 15 empty bands) and 12 min (27 empty bands) on 4 vCPUs (Intel Xeon).", "Together these used 53 vCPU-minutes."]}}